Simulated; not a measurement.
{"step": "cyclo[CH(O)CHCHCHCH]* + O* → cyclo[CCHCH(O)CHCH]* + OH*", "face": "W(110)", "about": "Part of a network of reactions for the thermal atomic layer deposition of W on itself. The slab was cut from the crystal at rev-vdW-DF2's lattice (a = 3.172 Å), and is 6.7 Å thick, with its lowest 50% of atoms held. In rev-vdW-DF2's tests of this slab with Cl, CO and an adatom, a finer k-mesh than the energies' moved an energy of adsorption by up to 0.04 eV (2.1%), a wider cell (where the site was the same) by 0.010 eV (0.5%), and more held layers by 0.02 eV (0.8%), where the percentages are of those energies' mean size.", "method": "Plane-wave PAW DFT in our DFT code. rev-vdW-DF2 made the structures and vibrations, from starts that learned potentials proposed, and r²SCAN+rVV10, optB88-vdW and RPBE are single points on those structures. optB88-vdW is close kin to rev-vdW-DF2, so their agreement shows little, and RPBE has no dispersion, so it binds large fragments too weakly. A star marks what is adsorbed. Each fragment is alone in its cell on a clean face, where a film that grows is crowded and rough. Energies are electronic, with no zero-point energy unless they say so. The slab is W64, with its lowest 32 atoms held, in a cell of 1.14 nm² by 22.5 Å, with a dipole correction. Its k-mesh is 3×3 for structures and 3×3 for energies, which are extrapolated from a Gaussian smearing of 0.2 eV. Each energy had a search for lower electronic states. rev-vdW-DF2's also tested for a magnet, and the other methods have spin only where it found one. Wavenumbers are with the slab held still, so by the reduced mass the stretch of a bond to one of its atoms is too low, by up to about half where that atom is much the lighter. Reactants and products are each at their lowest found, and apart, from runs that aren't among those timed here. Atoms count as bonded within 1.22 times the sum of their covalent radii plus 0.1 Å, and hollows of different stacking aren't told apart.", "search": "The learned potential PET-MAD began 18 scans and 40 guesses with the bonds half made, and refined the lowest, which it also tried at 24 other places. Another learned potential climbed from 32 copies of the lowest tops. DFT tried 2 of the lowest paths, and a lower one may exist. Moves between sites and conformers are taken to be faster than the step. One calculator jumped between all these structures, which is the likely cause of any warning on its trajectory's energy.", "known_errors": ["Against 15 barriers of small molecules on Ru, Rh, Ir and NiAl, derived from measurements (three are those of functionals that match molecular beams, one of them RPBE), the mean absolute error was 0.41 eV (46% of the mean size) in rev-vdW-DF2, 0.50 (55%) in r²SCAN+rVV10, 0.35 (39%) in optB88-vdW and 0.16 (18%) in RPBE. On average rev-vdW-DF2 put the 7 from the gas 0.56 eV (77%) too low, the 5 splittings on the surface 0.29 eV (31%) too low and the 3 recombinations 0.28 eV (22%) too high. In rev-vdW-DF2, 29 differences between them of over 0.2 eV (0.87 on average) were 58% off, and 86% had the right sign. So rev-vdW-DF2 missed our pass mark (0.2 eV and 25%, with differences under 50% off and 85% right in sign). RPBE met it. Trends between faces are barely tested. No measured case had a halogen, a precursor or a large ligand, or was on Mo or a silicide.", "A random 162 steps were searched again on PET-MAD alone, about three times as hard and from another seed. In rev-vdW-DF2 its top was over 0.1 eV lower (about 14% of a typical barrier) in 24, and that much higher in 11. Only 10 of the lower ones were converged saddles that lead to the products, and those were at most 0.5 eV lower.", "As a test of the program alone, VASP made r²SCAN+rVV10 single points on the same structures for 1099 steps of smaller fragments without spin. Its barriers differed from our DFT code's by a mean 0.004 eV (0.6% of their mean size), and by at most 0.03."], "outcome": "The top is a saddle that was converged on DFT's forces, with a negative curvature along its mode. DFT relaxations from its two sides gave the structures before and after it. Those could stop at 0.05 eV/Å, so either may be a shelf and no true minimum.", "top_above_the_reactants_eV": {"rev-vdW-DF2": 1.61, "r²SCAN+rVV10": 1.71, "optB88-vdW": 1.67, "RPBE": 1.7, "range": "0.10 eV, 6% of their mean size (0.10 eV without RPBE)"}, "reaction_energy_eV": {"rev-vdW-DF2": 1.1, "r²SCAN+rVV10": 1.14, "optB88-vdW": 1.12, "RPBE": 1.12, "range": "0.04 eV, 4% of their mean size (0.04 eV without RPBE)", "signs": "agree"}, "rates": {"about": "By transition-state theory, at kT/h over the highest in free energy of the top and the two sides, with no tunnelling, diffusion or count of equivalent paths. Where two fragments meet, a constant is per site, and is to be multiplied by both coverages. The adsorbate's atoms vibrate harmonically on a rigid slab, with imaginary modes and those under 50 cm⁻¹ raised to that, which understates the entropy of what is loosely bound.", "°C": [200, 300, 400], "forward": {"rev-vdW-DF2_zero_point_change_to_the_top_eV": -0.14, "rev-vdW-DF2_prefactor_over_the_top_at_300_°C_per_s": "6.5e+12", "log10_rate_constant_per_s": {"rev-vdW-DF2": [-2.9, -0.1, 1.9], "r²SCAN+rVV10": [-4.1, -1.1, 1.1], "optB88-vdW": [-3.6, -0.7, 1.4], "RPBE": [-3.9, -0.9, 1.2], "range": [1.2, 1.0, 0.8], "range_without_RPBE": [1.2, 1.0, 0.8]}}, "backward": {"rev-vdW-DF2_zero_point_change_to_the_top_eV": -0.12, "rev-vdW-DF2_prefactor_over_the_top_at_300_°C_per_s": "3.7e+12", "log10_rate_constant_per_s": {"rev-vdW-DF2": [8.4, 9.1, 9.7], "r²SCAN+rVV10": [7.6, 8.5, 9.1], "optB88-vdW": [7.9, 8.7, 9.3], "RPBE": [7.6, 8.5, 9.1], "range": [0.8, 0.6, 0.6], "range_without_RPBE": [0.8, 0.6, 0.6]}}}, "in_rev-vdW-DF2": {"apart": {"cyclo[CH(O)CHCHCHCH]*": "O to 2 W; C to 2 W; C to 1 W (×2); C to 3 W", "O*": "O to 3 W", "OH*": "O to 3 W", "cyclo[CCHCH(O)CHCH]*": "O to 2 W; C to 1 W (×3); C to 3 W"}, "along_the_path": {"before": {"eV_against_the_top_on_the_structures_mesh": -1.65, "parting_C8–H9_Å": 1.1, "forming_H9–O12_Å": 2.56, "bonded": "O to 2 W; C to 2 W (×2); C to 1 W (×2); O to 3 W"}, "top": {"eV_against_the_top_on_the_structures_mesh": 0.0, "parting_C8–H9_Å": 1.6, "forming_H9–O12_Å": 1.2, "bonded": "O to 2 W; C to 2 W; C to 1 W (×2); C to 3 W; H to 1 W; O to 3 W"}, "after": {"eV_against_the_top_on_the_structures_mesh": -0.42, "parting_C8–H9_Å": 2.86, "forming_H9–O12_Å": 0.98, "bonded": "O to 2 W; C to 2 W; C to 1 W (×2); C to 3 W; O to 3 W"}}, "at_the_top": {"bonds_to_the_slab_Å": {"O1–W(s)": [2.11, 2.11], "C4–W(s)": [2.35, 2.63], "C6–W(s)": [2.11], "C8–W(s)": [2.25, 2.33, 2.51], "H9–W(s)": [2.01], "C10–W(s)": [2.16], "O12–W(s)": [2.16, 2.16, 2.22]}, "own_bonds_Å": {"O1–C2": 1.49, "C2–C4": 1.53, "C4–C6": 1.48, "C6–C8": 1.52, "C2–C10": 1.52, "C8–C10": 1.51, "H9–O12": 1.2}, "bader_charge_e": -2.67, "bader_charges_e": {"O1": -1.07, "C2": 0.4, "C4": -0.29, "C6": -0.27, "C8": -0.62, "C10": -0.25, "O12": -1.14}, "work_function_eV": {"clean": 5.02, "with_it": 4.4}, "d_band_centre_of_the_bonded_atoms_when_clean_eV": 0.0, "largest_move_of_a_slab_atom_Å": 0.16, "wavenumbers_cm-1": "1360i 141 194 242 292 334 344 354 386 453 465 524 565 605 678 698 731 784 817 861 891 914 963 1015 1031 1090 1132 1162 1238 1241 1260 1509 2934 3034 3043 3044", "structure_Å": "O1 0.00 0.00 1.68; C2 0.40 -1.17 2.50; H3 0.22 -0.86 3.55; C4 1.87 -1.44 2.20; H5 2.61 -0.86 2.75; C6 2.07 -2.91 2.13; H7 2.71 -3.46 2.82; C8 0.73 -3.46 1.68; H9 1.17 -4.98 1.90; C10 -0.32 -2.46 2.12; H11 -1.13 -2.81 2.75; O12 1.83 -5.86 1.41; W(s) -1.36 0.24 0.08; W(s) 1.44 0.14 0.14; W(s) 2.36 -2.39 0.10; W(s) -0.51 -2.48 -0.03; W(s) 0.42 -4.97 0.03; W(s) 1.44 -7.59 0.07; W(s) 3.30 -5.04 0.05"}}, "run_times": ["a search for a fragment's poses with the learned potential PET-MAD (75 atoms): 372 s on 16 vCPUs (AMD EPYC).", "a search for a step's saddles with the learned potential PET-MAD (76 atoms): 661 s on 16 vCPUs (AMD EPYC).", "rev-vdW-DF2 search for a saddle and its ends in our DFT code, with the learned potential PET-MAD choosing the steps, 2 runs (76 atoms): 637 to 1,074 s each on 16 vCPUs (AMD EPYC).", "rev-vdW-DF2 relaxation of a slab in our DFT code (64 atoms): 78 s on 16 vCPUs (Intel Xeon).", "rev-vdW-DF2 single point on a slab in our DFT code, with a search for lower electronic states, 3 runs (64 to 76 atoms): 35 to 565 s each on 16 vCPUs (AMD EPYC, Intel Xeon).", "r²SCAN+rVV10 single point on a slab in our DFT code, with a search for lower electronic states, 2 runs (64 to 76 atoms): 196 to 525 s each on 16 vCPUs (Intel Xeon).", "optB88-vdW single point on a slab in our DFT code, with a search for lower electronic states, 2 runs (64 to 76 atoms): 75 to 112 s each on 16 vCPUs (AMD EPYC).", "RPBE single point on a slab in our DFT code, with a search for lower electronic states, 2 runs (64 to 76 atoms): 36 to 78 s each on 16 vCPUs (AMD EPYC, Intel Xeon).", "searches for saddles and their ends with a learned potential, and not DFT (76 atoms): 16 s on one shared H100.", "rev-vdW-DF2 force constants of an adsorbate by finite differences in our DFT code, 2 runs (76 atoms): 936 to 2,972 s each on 16 vCPUs (AMD EPYC, Intel Xeon)."]}